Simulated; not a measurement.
{"formula": "K3V3O8", "space_group": "P-3m1", "property": "band gap and magnetic moments under pressure", "method": {"name": "r²SCAN+U (U = 1 eV on V), from cells of slightly less and more volume with the shape and atoms relaxed, at 0 K", "program": "dft", "known_error": "In our tests of r²SCAN on nine mostly stiff crystals without moments, the gap's dE/d ln V was on average 1.0 eV from the measured one and its dE/dP 7 meV per GPa, though a soft crystal's error per GPa can be many times that, and those tests say nothing of a magnet's slopes."}, "notes": ["The remaining notes are on the crystal's structure and ground state.", "The measured crystal that matches it was made under high pressure, and may be only metastable at normal pressure.", "In our tests on oxides, the gap in r²SCAN with a U missed measured ones by 0.5 eV on average, and was about as often too wide as too narrow.", "r²SCAN+U can choose the wrong magnetic order, or give one to a crystal that really has none."], "caution": "Some of these results are doubtful; see the notes after them.", "structure": {"cell": {"a": 5.641, "c": 7.375}, "sites": [["K", "1a", 0, 0, 0], ["K", "2d", "1/3", "2/3", 0.3152], ["V", "1b", 0, 0, 0.5], ["V", "2d", "1/3", "2/3", 0.743], ["O", "2d", "1/3", "2/3", 0.9662], ["O", "6i", 0.1667, 0.8333, 0.6608]], "relaxed_in": "r²SCAN+U (U = 1 eV on V)", "starting_structure": "a measured one from the Crystallography Open Database"}, "values": {"gap_slope_with_pressure_meV_per_GPa": -16.8, "gap_slope_with_log_volume_eV": 0.98, "least_direct_gap_slope_with_log_volume_eV": 0.94, "log_moment_slope_with_log_volume": 0.08, "hydrostatic_bulk_modulus_GPa": 58.3}, "ground_state": {"method": "r²SCAN+U", "program": "dft", "energy_above_hull_meV_per_atom": 0, "band_gap_eV": 1.42, "magnetic_order": "antiferromagnetic"}, "notes_on_the_results": {"notes": ["With 2% less and more volume (steps of 0.02 in ln V), and the shape and atoms relaxed, in the same magnetic order, the pressure changes by +1.23 and −1.10 GPa, which is a bulk modulus of 58.3 GPa. Each 1% of volume changes a by 0.25% and c by 0.49%.", "The r²SCAN+U gap changes by −20 meV when squeezed and by +19 meV when stretched, so dE/d ln V is 0.98 eV and dE/dP is −16.8 meV per GPa.", "The least direct gap changes by −19 meV when squeezed and by +19 meV when stretched, so its dE/d ln V is 0.94 eV and its dE/dP is −16.1 meV per GPa.", "The integral of the spin density's size, which is 0.15 μB per atom, changes by −0.15% when squeezed and by +0.15% when stretched, so d ln m/d ln V is 0.08.", "A slope of under 1 eV in the volume is within the method's error, so even its sign is unsure."]}, "run_times": {"this_property": ["r²SCAN+U relaxation in a fixed cell, 9 runs (28 atoms, 108 k-points, spin-polarised): from 34 s (2 steps) to 80 s (6 steps) on 16 vCPUs (AMD EPYC), summing to 8.8 min.", "r²SCAN+U single point with band energies, 3 runs (28 atoms, 108 k-points, bands at 52 k-points, spin-polarised): 35 to 36 s each on 16 vCPUs (AMD EPYC), summing to 1.8 min.", "Together these used 2.8 vCPU-hours."]}}